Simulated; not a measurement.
{"formula": "ScBO3", "space_group": "R-3c", "property": "point defect", "of": {"defect": "Be on B's site"}, "method": {"name": "r²SCAN supercell at one k-point, searched from several starting structures in PBEsol, corrected for its size, and set against HSE06's band edges", "program": "VASP 6.6.1, with our DFT code for the band edges and the permittivity, and pydefect 0.10.1 for the correction", "known_error": "Twenty-four acceptors' levels were 0.26 eV from measured ones on average, and mostly too deep, and localised holes were up to 0.8 eV too deep; formation energies were 0.5 eV off for Schottky and Frenkel pairs, nearly all in halides, and a like calculation of neutral oxygen vacancies was 0.8 eV off."}, "notes": ["Charges from +1 to −1 were calculated, in a supercell of 80 atoms whose images lie 9.5 Å apart. There, at one mean-value k-point, away from Γ, VASP relaxed seven defect structures with PBEsol, and then, with r²SCAN, the best at each charge that the defect held. A relaxation stops, often at its first step in the second functional, once it is predicted to gain under 4 meV more in the first or 8 meV in the second, and that gain is counted. One that runs out of steps may have up to 50 meV left. The size correction (after Kumagai and Oba) uses a static permittivity of 12.6 to 13.4 by axis.", "The remaining notes are on the crystal's structure and ground state.", "The gap in r²SCAN is typically 20 to 30% too narrow, by our tests."], "caution": "Some of these results are doubtful; see the notes after them.", "values": {"host_band_gap_eV": 6.3, "stable_charges": [0, -1], "further_charges_may_be_stable": true, "transition_levels": [{"charges": "0/-1", "above_valence_band_eV": 1.4, "below_conduction_band_eV": 4.89, "kind": "hole localised at the defect"}], "formation_energy_with_fermi_level_at_valence_band_top_eV": {"+1": 2.55, "0": 2.25, "-1": 3.65}, "formation_energy_with_fermi_level_in_mid_gap_eV": 0.5, "growth_for_these_energies": {"favours_the_defect": "most", "chemical_potentials_from_elements_at_0_K_eV": {"Be": -4.86, "B": -5.07}, "in_equilibrium_with": ["O₂ gas at 1000 K and 1 bar", "solid Sc₂O₃ from the Materials Project", "solid BeO from the Materials Project"]}, "unpaired_electrons": {"0": 1, "-1": 0}, "capture_of_a_carrier": {"charge_before": 0, "captures": "electron", "zero_phonon_line_eV": 4.9, "relaxation_energy_eV": 1.37, "mean_phonon_energy_meV": 70, "huang_rhys_factor": 19.5, "classical_barrier_to_nonradiative_capture_eV": 2.26, "emission_peak_if_radiative_eV": 3.52, "emission_width_at_300_K_eV": 0.78}}, "structure": {"cell": {"a": 4.763, "c": 15.302}, "sites": [["Sc", "6b", 0, 0, 0], ["B", "6a", 0, 0, 0.25], ["O", "18e", 0.2893, 0, 0.25]], "relaxed_in": "r²SCAN", "starting_structure": "a measured one from the Crystallography Open Database"}, "ground_state": {"method": "r²SCAN", "program": "our DFT code", "energy_above_hull_meV_per_atom": 0, "magnetic_order": "none"}, "notes_on_the_results": {"notes": ["Aligned by the mean electrostatic potential, HSE06's valence-band top lies 0.82 eV below r²SCAN's, and its conduction-band bottom 0.64 eV above r²SCAN's, whose gap is 4.84 eV with the supercell's settings. Unless it is said below, a deep level stays put while those edges move, so its depth changes by that edge's shift.", "At the level (0/−1) the hole is localised on a single O (one with 1 Be and 2 Sc neighbours). Its energy is taken from the orbital that it empties, in the distorted cell with that orbital filled, since r²SCAN would spread it out, and moves with the valence-band top from r²SCAN to HSE06. It isn't known whether the defect can turn positive, since no starting structure put a second hole into the first one's distortion.", "At a charge of −1, it has 3 O at 1.52 Å, where B had 3 O at 1.38 Å. At a charge of 0 the defect has the localised hole. 76% of its orbital is on one O. The O's bond to Be, of 1.52 Å, lengthens by 0.05 Å, and its 2 bonds to Sc, of 2.02 Å, lengthen by 0.20 Å.", "At a charge of +1 it or the atoms near it can rearrange, but the best such structure that was found misses being stable by 0.31 eV where it comes nearest: it has 3 O at 1.41 to 1.52 Å, where B had 3 O at 1.38 Å, and lies 0.4 Å off the site.", "At a charge of 0 the defect can capture an electron from the conduction-band bottom, which frees 4.90 eV. The atoms then move, by 2.0 amu^½ Å in mass-weighted distance, and give 1.37 eV to phonons, so the emission peaks at 3.52 eV. Of that relaxation, 0.44 eV is the correction for the cell's size, mostly for the ions' polarisation beyond it. The motion and its forces are only those within the cell. By the forces that set off that motion, the phonons' mean energy is 70 meV, and so the Huang–Rhys factor is 19. That makes the band 0.73 eV wide at half its height in the cold, and 0.78 eV at 300 K. The two states' parabolas cross 2.3 eV up, which is the classical barrier to capture without light. Any error in HSE06's gap passes into these energies. Stiff modes rule the phonons' mean energy, so the Huang–Rhys factor is a lower bound. The electron is taken from its band's edge, though by this method it first traps itself in this crystal, by 0.46 eV, which would lower the zero-phonon line by as much. In our tests in GaN, this method's emission peaks were 0.15 to 0.9 eV too low.", "By this method a hole also traps itself in the perfect crystal, by 0.74 eV, so no more than the rest of its depth binds it to the defect.", "O₂ is taken as no richer than at 1000 K and 1 bar, and all else is at 0 K. With the Fermi level less than 2.65 eV below the conduction-band bottom its energy is below zero, so it would form until it had pushed the Fermi level back.", "Only the nearest neighbours are listed, so longer bonds may be left out. HSE06 often makes so wide a gap too narrow, by a few tenths of an eV or, in the widest, by over 2 eV, so levels may lie further from one edge or both than is given, and one just inside the true gap may be missed. The edges' error also passes into the formation energies of charged states, and of those with a shallow or localised carrier."]}, "run_times": {"this_property": ["Our DFT code, r²SCAN single point (10 atoms, 108 k-points): 5 s on 4 vCPUs (AMD EPYC).", "Our DFT code, HSE06 single point with band energies (10 atoms, 4×4×4 k-mesh, bands at 1 k-point): 11 s on 16 vCPUs (AMD EPYC).", "Our DFT code, r²SCAN single point with band energies (10 atoms, 196 k-points, bands at 4 k-points): 7 s on 4 vCPUs (AMD EPYC).", "Our DFT code, r²SCAN DFPT Γ-point phonons, permittivity and Born charges with their ground state (10 atoms, 108 k-points, further k-points of its own for the field's response): 11 s on 16 vCPUs (AMD EPYC).", "pydefect, finite-size charge corrections, 10 runs: 2 to 6 s each on 4 vCPUs (Intel Xeon), summing to 33 s.", "Its runs, timed or not, include those on the perfect crystal, and any on an element, but not those behind its hull of competing phases."]}}